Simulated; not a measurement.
{"formula": "HgSb2", "space_group": "P-3m1", "property": "relaxed structure and formation energy", "method": {"name": "r²SCAN+rVV10", "program": "dft", "known_error": "On compounds with a large volume per atom in our tests, it missed measured formation enthalpies by 0.06 eV per atom and volumes by 1.7% on average. Its competing phases and elements may have used one too. Put on one zero, their energies agreed within 0.13 meV per atom in nine of ten, but about one magnetic run in fifty ended in another state."}, "notes": ["The values with spin–orbit coupling rest on a further run, with no atom moved. All the others leave it out.", "The hull is built from a list of measured and predicted phases of these elements, in the same method. Most of those were relaxed by a learned potential and then loosely by DFT, which in a few left the potential's cell as it was.", "The states at the Fermi level are averaged over about 0.1 eV.", "Our list of phases has no other structure of this formula, so none was compared."], "values": {"formation_energy_eV_per_atom": 0.041, "energy_above_hull_meV_per_atom": 41, "cohesive_energy_eV_per_atom": 2.07, "band_gap_eV": 0.0, "states_at_fermi_level_per_eV_per_atom": 0.32, "unenhanced_sommerfeld_coefficient_mJ_per_K2_per_mol_of_atoms": 0.76, "density_g_per_cm3": 8.61, "volume_Å3_per_atom": 28.55, "magnetic_order": "none", "formation_energy_with_spin_orbit_eV_per_atom": 0.038, "band_gap_with_spin_orbit_eV": 0.0, "states_at_fermi_level_with_spin_orbit_per_eV_per_atom": 0.32, "dimensions_of_bonding": 3, "is_polar": false, "nearest_neighbours_Å": {"Sb–Sb": 2.94, "Hg–Sb": 3.12}, "neighbours": {"Hg": "6 Sb at 3.12 Å [octahedron, angles 85 to 95°]", "Sb": "3 Sb at 2.94 Å and 3 Hg at 3.12 Å"}, "lowest_mixture_of_other_formulas": [{"formula": "Sb", "share_of_atoms": 0.667}, {"formula": "Hg", "share_of_atoms": 0.333}], "energy_above_that_mixture_meV_per_atom": 41}, "structure": {"cell": {"a": 4.219, "c": 5.557}, "sites": [["Hg", "1a", 0, 0, 0], ["Sb", "2d", "1/3", "2/3", 0.3512]], "relaxed_in": "r²SCAN+rVV10", "before_relaxation": {"source": "a calculated one, made by putting other elements into a structure from the Materials Project or the Crystallography Open Database and relaxing it with the learned potential PET-OMat", "space_group": "P-3m1", "cell": {"a": 4.279, "c": 6.619}, "sites": [["Hg", "1a", 0, 0, 0], ["Sb", "2d", "1/3", "2/3", 0.3813]]}}, "notes_on_the_results": {"notes": ["DFT reaches this structure both by itself and after a learned potential has taken the relaxation's first steps. No distortion of lower symmetry was looked for, except any that an order of spins or orbitals brings, so the crystal may be unstable against one.", "The formation energy is relative to solid Hg and rhombohedral Sb.", "The relaxed crystal is itself among the listed phases, one from Alexandria.", "No lower state came from starting with parallel spins."]}, "run_times": {"relaxation_and_ground_state": ["The learned potential PET-MAD, first guess at the structure, which DFT may not use (3 atoms): 14 s on 4 vCPUs (AMD EPYC).", "r²SCAN+rVV10 single point, 5 runs (3 atoms): from 4 s to 9 s (both of those: 108 k-points, spin-polarised) on 4 vCPUs (Intel Xeon), summing to 27 s.", "r²SCAN+rVV10 relaxation, 4 runs (3 atoms): from 6 s (240 k-points, 4 steps) to 19 s (2,916 k-points, 6 steps) on 4 vCPUs, summing to 42 s.", "r²SCAN+rVV10 single point with band energies (3 atoms, 700 k-points, bands at 304 k-points): 8 s on 4 vCPUs (Intel Xeon 6975P-C).", "r²SCAN+rVV10 single point with density of states (3 atoms, 2,112 k-points): 9 s on 4 vCPUs (Intel Xeon 6975P-C).", "r²SCAN+rVV10+SOC single point with density of states (3 atoms, 2,112 k-points): 28 s on 16 vCPUs (Intel Xeon).", "Together these used 14 vCPU-minutes."]}}